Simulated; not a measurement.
{"formula": "NaBS2O8", "space_group": "P2/c", "property": "phonon spectrum", "method": {"name": "harmonic phonons by finite displacements in r²SCAN", "program": "The DFT code for the forces and phonopy 4.13 for the interpolation, with our own scripts for the force constants and sums", "known_error": "In our tests of r²SCAN on insulators without moments, the highest optical frequency at Γ, without any longitudinal shift, was typically 1.3% from the measured one (91 crystals) and the entropy at 298 K 1.2% (62), with nine in ten within about 6 and 4%, but one soft polar mode was 30% too low."}, "notes": ["The force constants are from frozen waves at 8 distinct wavevectors, on a superlattice that is at least 11 Å across.", "The LO–TO splitting is from Born charges and ε∞ found by perturbation theory with r²SCAN.", "The optical frequencies at Γ are without the shift of the longitudinal modes.", "The sums over the modes are given whether or not the crystal survives to each temperature, and leave out anharmonicity and thermal expansion.", "An instability between the calculated wavevectors could be missed, as could a weak one to a uniform strain.", "The Debye temperature is that of a Debye spectrum with the same mean frequency, and can lie far from the usual one, which rests on the sound waves.", "Wavevectors q are in the reciprocal axes of the conventional cell.", "The remaining notes are on the crystal's structure and ground state.", "The gap in r²SCAN is typically 20 to 30% too narrow, by our tests."], "caution": "Some of these results are doubtful; see the notes after them.", "values": {"has_imaginary_modes": false, "highest_frequency_cm-1": 1422, "optical_frequencies_at_gamma_cm-1": [51, 59, 90, 104, 108, 114, 120, 123, 145, 149, 161, 166, 173, 188, 199, 203, 213, 221, 223, 240, 256, 299, 304, 308, 316, 326, 380, 393, 407, 436, 441, 450, 511, 533, 538, 541, 545, 548, 567, 577, 587, 612, 619, 672, 673, 702, 723, 855, 856, 862, 879, 911, 929, 946, 972, 985, 1054, 1057, 1060, 1079, 1143, 1200, 1203, 1213, 1253, 1343, 1346, 1350, 1355], "highest_longitudinal_frequency_at_gamma_cm-1": 1422, "frequencies_at_zone_boundary_cm-1": {"q = (0, 1/2, 0)": [35, 40, 55, 67, 78, 88, 96, 105, 106, 122, 134, 138, 140, 168, 171, 181, 189, 192, 201, 206, 227, 235, 247, 253, 301, 301, 304, 316, 325, 380, 394, 408, 435, 443, 450, 512, 530, 533, 543, 555, 561, 567, 574, 588, 612, 622, 672, 681, 701, 725, 855, 856, 862, 879, 911, 928, 947, 974, 980, 1032, 1078, 1078, 1119, 1165, 1207, 1213, 1251, 1255, 1344, 1348, 1351, 1352], "q = (1/2, 1/2, 0)": [46, 51, 57, 59, 92, 102, 108, 112, 114, 114, 125, 142, 147, 158, 173, 182, 188, 192, 193, 208, 222, 225, 242, 254, 297, 304, 305, 315, 325, 387, 394, 408, 436, 441, 448, 513, 529, 530, 542, 553, 555, 562, 575, 586, 612, 624, 675, 678, 693, 722, 852, 858, 863, 879, 924, 928, 955, 967, 994, 1026, 1060, 1076, 1079, 1143, 1203, 1205, 1213, 1234, 1345, 1365, 1372, 1403], "q = (1/2, 0, 0)": [46, 58, 58, 81, 90, 94, 105, 110, 122, 123, 132, 141, 144, 147, 173, 178, 181, 183, 206, 212, 224, 225, 249, 262, 298, 303, 303, 315, 324, 381, 393, 409, 437, 440, 449, 512, 531, 536, 540, 543, 548, 564, 578, 588, 611, 623, 673, 675, 698, 721, 853, 858, 863, 879, 925, 928, 954, 966, 995, 1033, 1040, 1070, 1078, 1143, 1201, 1207, 1212, 1236, 1348, 1358, 1362, 1422], "q = (0, 1/2, 1/2)": [50, 50, 67, 67, 90, 90, 101, 101, 120, 120, 131, 131, 148, 148, 185, 185, 191, 191, 207, 207, 217, 217, 241, 241, 289, 289, 306, 306, 371, 371, 404, 404, 437, 437, 475, 475, 525, 525, 551, 551, 564, 564, 595, 595, 640, 640, 665, 665, 704, 704, 875, 875, 891, 891, 916, 916, 960, 960, 1008, 1008, 1098, 1098, 1112, 1112, 1221, 1221, 1235, 1235, 1343, 1343, 1358, 1358], "q = (1/2, 0, 1/2)": [51, 51, 78, 78, 94, 94, 114, 114, 118, 118, 134, 134, 152, 152, 177, 177, 199, 199, 202, 202, 213, 213, 247, 247, 289, 289, 304, 304, 370, 370, 402, 402, 436, 436, 476, 476, 528, 528, 552, 552, 562, 562, 589, 589, 636, 636, 666, 666, 696, 696, 879, 879, 893, 893, 916, 916, 976, 976, 992, 992, 1060, 1060, 1111, 1111, 1206, 1206, 1224, 1224, 1351, 1351, 1390, 1390], "q = (0, 0, 1/2)": [55, 55, 67, 67, 85, 85, 103, 103, 120, 120, 130, 130, 149, 149, 177, 177, 188, 188, 204, 204, 222, 222, 245, 245, 289, 289, 307, 307, 372, 372, 403, 403, 436, 436, 475, 475, 528, 528, 557, 557, 564, 564, 590, 590, 638, 638, 669, 669, 702, 702, 874, 874, 891, 891, 916, 916, 980, 980, 1051, 1051, 1060, 1060, 1113, 1113, 1207, 1207, 1236, 1236, 1342, 1342, 1362, 1362], "q = (1/2, 1/2, 1/2)": [65, 65, 72, 72, 103, 103, 112, 112, 116, 116, 127, 127, 146, 146, 185, 185, 188, 188, 202, 202, 219, 219, 240, 240, 289, 289, 307, 307, 374, 374, 402, 402, 436, 436, 475, 475, 525, 525, 550, 550, 565, 565, 590, 590, 636, 636, 666, 666, 697, 697, 879, 879, 893, 893, 915, 915, 963, 963, 992, 992, 1072, 1072, 1112, 1112, 1207, 1207, 1223, 1223, 1355, 1355, 1384, 1384]}, "dispersion_cm-1": {"(ζ, 0, 0)": {"ζ = 0": [0, 0, 0, 51, 59, 90, 104, 108, 115, 120, 127, 145, 149, 161, 166, 173, 188, 203, 213, 218, 221, 232, 240, 256, 299, 305, 308, 316, 326, 380, 394, 407, 436, 441, 450, 511, 533, 538, 541, 545, 548, 567, 577, 587, 612, 620, 672, 673, 702, 723, 855, 856, 863, 879, 921, 929, 947, 972, 985, 1054, 1057, 1072, 1079, 1143, 1201, 1204, 1213, 1253, 1343, 1346, 1350, 1422], "ζ = 1/4*": [25, 26, 56, 57, 79, 96, 105, 107, 121, 122, 128, 144, 145, 155, 170, 173, 186, 193, 214, 214, 223, 225, 247, 259, 298, 304, 305, 315, 325, 381, 393, 408, 437, 441, 449, 511, 532, 537, 541, 544, 548, 566, 578, 588, 611, 622, 672, 674, 700, 722, 853, 858, 863, 879, 923, 929, 950, 969, 990, 1041, 1050, 1071, 1079, 1144, 1201, 1208, 1210, 1245, 1346, 1351, 1357, 1422], "ζ = 1/2": [46, 58, 58, 81, 90, 94, 105, 110, 122, 123, 132, 141, 144, 147, 173, 178, 181, 183, 206, 212, 224, 225, 249, 262, 298, 303, 303, 315, 324, 381, 393, 409, 437, 440, 449, 512, 531, 536, 540, 543, 548, 564, 578, 588, 611, 623, 673, 675, 698, 721, 853, 858, 863, 879, 925, 928, 954, 966, 995, 1033, 1040, 1070, 1078, 1143, 1201, 1207, 1212, 1236, 1348, 1358, 1362, 1422]}, "(0, ζ, 0)": {"ζ = 0": [0, 0, 0, 51, 59, 90, 105, 108, 114, 120, 123, 145, 149, 166, 173, 188, 196, 199, 203, 213, 221, 223, 240, 256, 299, 304, 309, 316, 326, 380, 393, 407, 436, 443, 450, 511, 533, 538, 541, 548, 560, 567, 577, 588, 612, 619, 673, 681, 702, 727, 856, 856, 862, 879, 911, 929, 946, 972, 985, 1054, 1060, 1079, 1120, 1166, 1203, 1213, 1252, 1253, 1343, 1346, 1352, 1355], "ζ = 1/4*": [24, 28, 48, 53, 62, 92, 96, 110, 112, 119, 129, 143, 144, 169, 176, 178, 195, 198, 202, 204, 224, 231, 243, 255, 299, 303, 307, 316, 326, 380, 394, 407, 436, 443, 450, 512, 533, 533, 543, 551, 560, 567, 576, 588, 612, 621, 673, 681, 702, 726, 856, 856, 862, 879, 911, 928, 947, 973, 982, 1040, 1072, 1079, 1120, 1165, 1205, 1213, 1251, 1254, 1343, 1347, 1351, 1354], "ζ = 1/2": [35, 40, 55, 67, 78, 88, 96, 105, 106, 122, 134, 138, 140, 168, 171, 181, 189, 192, 201, 206, 227, 235, 247, 253, 301, 301, 304, 316, 325, 380, 394, 408, 435, 443, 450, 512, 530, 533, 543, 555, 561, 567, 574, 588, 612, 622, 672, 681, 701, 725, 855, 856, 862, 879, 911, 928, 947, 974, 980, 1032, 1078, 1078, 1119, 1165, 1207, 1213, 1251, 1255, 1344, 1348, 1351, 1352]}, "(0, 0, ζ)": {"ζ = 0": [0, 0, 0, 51, 59, 90, 104, 108, 119, 120, 126, 145, 149, 161, 167, 173, 188, 203, 204, 213, 221, 224, 240, 256, 299, 305, 308, 316, 326, 380, 393, 407, 436, 441, 450, 531, 533, 538, 541, 545, 567, 569, 577, 587, 612, 640, 672, 673, 702, 723, 855, 856, 879, 902, 929, 946, 972, 985, 1049, 1054, 1057, 1061, 1079, 1143, 1201, 1213, 1214, 1253, 1343, 1346, 1350, 1367], "ζ = 1/4*": [29, 34, 62, 69, 72, 89, 96, 104, 120, 120, 128, 140, 142, 156, 168, 170, 185, 197, 202, 214, 223, 229, 240, 265, 275, 300, 305, 308, 355, 379, 397, 406, 435, 444, 451, 510, 528, 538, 542, 547, 571, 571, 587, 590, 612, 651, 661, 676, 701, 714, 860, 869, 881, 897, 923, 933, 975, 983, 1049, 1054, 1058, 1061, 1091, 1133, 1202, 1212, 1222, 1249, 1342, 1342, 1356, 1366], "ζ = 1/2": [55, 55, 67, 67, 85, 85, 103, 103, 120, 120, 130, 130, 149, 149, 177, 177, 188, 188, 204, 204, 222, 222, 245, 245, 289, 289, 307, 307, 372, 372, 403, 403, 436, 436, 475, 475, 528, 528, 557, 557, 564, 564, 590, 590, 638, 638, 669, 669, 702, 702, 874, 874, 891, 891, 916, 916, 980, 980, 1051, 1051, 1060, 1060, 1113, 1113, 1207, 1207, 1236, 1236, 1342, 1342, 1362, 1362]}}, "density_of_states": {"bin_width_cm-1": 100, "percent_of_modes": [9, 17, 10, 7, 6, 12, 7, 2, 5, 7, 5, 2, 6, 5, 0]}, "mean_frequency_cm-1": 563, "mean_frequency_by_element_cm-1": {"Na": 158, "B": 826, "S": 693, "O": 548}, "debye_temperature_of_the_mean_frequency_K": 1080, "widest_gap_cm-1": 125, "branch_groups": [{"branches": 28, "range_cm-1": [0, 316], "kinetic_energy_percent": {"O": 65, "Na": 21, "S": 13}}, {"branches": 4, "range_cm-1": [324, 409], "kinetic_energy_percent": {"O": 85, "S": 12}}, {"branches": 12, "range_cm-1": [434, 596], "kinetic_energy_percent": {"O": 77, "S": 17}}, {"branches": 4, "range_cm-1": [604, 681], "kinetic_energy_percent": {"O": 80, "S": 13}}, {"branches": 2, "range_cm-1": [693, 727], "kinetic_energy_percent": {"O": 74, "S": 25}}, {"branches": 14, "range_cm-1": [852, 1166], "kinetic_energy_percent": {"O": 57, "B": 30, "S": 14}}, {"branches": 4, "range_cm-1": [1200, 1255], "kinetic_energy_percent": {"O": 65, "S": 29}}, {"branches": 4, "range_cm-1": [1340, 1422], "kinetic_energy_percent": {"O": 54, "S": 45}}], "zero_point_energy_meV_per_atom": 104.7, "vibrational_free_energy_meV_per_atom": {"50 K": 104, "100 K": 103, "200 K": 95, "298 K": 81, "600 K": 10, "1000 K": -133}, "vibrational_entropy_J_per_K_mol_atoms": {"50 K": 1.6, "100 K": 4.7, "200 K": 10.8, "298 K": 16.0, "600 K": 28.5, "1000 K": 39.8}, "isochoric_heat_capacity_J_per_K_mol_atoms": {"50 K": 2.9, "100 K": 6.4, "200 K": 11.3, "298 K": 14.8, "600 K": 20.6, "1000 K": 23.1}, "isochoric_specific_heat_at_298_K_J_per_g_K": 0.787, "mean_on_site_force_constant_N_per_m": {"Na": 38, "B": 482, "S": 1295, "O": 421}, "rms_displacement_along_one_axis_at_298_K_Å": null, "rms_displacement_along_one_axis_at_0_K_Å": null, "rms_displacement_by_axis_at_298_K_Å": null}, "structure": {"cell": {"a": 5.513, "b": 7.535, "c": 7.77, "beta": 108.78}, "sites": [["Na", "2e", 0, 0.066, 0.25], ["B", "2f", 0.5, 0.5457, 0.25], ["S", "4g", 0.3685, 0.2746, 0.0051], ["O", "4g", 0.1628, 0.1535, 0.9927], ["O", "4g", 0.3224, 0.4422, 0.1038], ["O", "4g", 0.3257, 0.3406, 0.8111], ["O", "4g", 0.3747, 0.2121, 0.4131]], "relaxed_in": "r²SCAN", "starting_structure": "a calculated one from the Materials Project"}, "ground_state": {"method": "r²SCAN", "program": "dft", "energy_above_hull_meV_per_atom": 0, "magnetic_order": "none"}, "notes_on_the_results": {"notes": ["No mode is imaginary at the wavevectors that were calculated. Between them the interpolation dips to 23i cm⁻¹ in a few modes, which is probably its own error. Calculated directly at q = (1/4, 0, −1/4), where it gave 22i, the lowest mode is 36 cm⁻¹.", "The zone's boundary is listed only where a wave doubles the cell. The softest mode there has 64% of its kinetic energy on O and 26% on S. O moves furthest.", "The displacements are unsettled and may be far off, and the sums at 50 to 200 K are less sure than the rest, since they rest on the longest waves, which the interpolation makes too soft.", "The dispersion's lines are in the reciprocal axes of the conventional cell, and run from Γ up to the wave that doubles the primitive cell. A point with * is interpolated, which is least sure for the lowest branches, and can make a real mode imaginary. At ζ = 0 the longitudinal modes have their shift for that direction. Here the interpolation may well make the lowest modes too soft."]}, "run_times": {"this_property": ["r²SCAN single point, 2 runs (24 atoms): 16 s (36 k-points) and 20 s (48 k-points) on 4 vCPUs (AMD EPYC).", "r²SCAN single point, 184 runs: from 5 s (24 atoms, 48 k-points) to 24 s (96 atoms, 9 k-points) on 16 vCPUs (AMD EPYC), summing to 47 min.", "r²SCAN DFPT permittivity and Born charges with their ground state (24 atoms, 36 k-points, further k-points of its own for the field's response): 16 s on 16 vCPUs (AMD EPYC).", "phonopy, phonon spectrum and thermal properties from given force constants (24 atoms): 7 s on 4 vCPUs (AMD EPYC).", "phonopy, phonon density of states from given force constants (24 atoms): 3 s on 4 vCPUs (AMD EPYC).", "phonopy, phonon dispersion from given force constants (24 atoms): 2 s on 4 vCPUs (AMD EPYC).", "Together these used 13 vCPU-hours."]}}